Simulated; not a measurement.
{"formula": "V2C", "space_group": "Pbcn", "property": "relaxed structure and ground state", "method": {"name": "vdW-DF2", "program": "VASP 6.6.1", "in_general": "The crystal is relaxed with density functional theory in VASP, a plane-wave PAW code, using vdW-DF2, a nonlocal van der Waals functional, with spin. DFT starts from a learned potential's guess (PET-MAD or PET-OMat) where that lies near the starting structure, and from the starting structure too where the guess goes far. A few collinear magnetic orders are tried wherever a moment survives, and the relaxation keeps the starting symmetry unless such an order lowers it. All this is at 0 K, for perfectly ordered crystals, without zero-point energy, spin–orbit coupling or a Hubbard U. VASP gives the energies, forces and stresses, and our own optimiser moves the atoms and the cell, with the stress corrected for the finite cutoff."}, "structure": {"cell": {"a": 4.592, "b": 5.864, "c": 5.112}, "sites": [["V", "8d", 0.2421, 0.116, 0.0763], ["C", "4c", 0, 0.3737, 0.25]], "relaxed_in": "vdW-DF2", "starting_structure": "a measured one from the Crystallography Open Database", "before_relaxation": {"space_group": "Pbcn", "cell": {"a": 4.567, "b": 5.744, "c": 5.026}, "sites": [["V", "8d", 0.247, 0.132, 0.079], ["C", "4c", 0, 0.38, 0.25]]}}, "values": {"volume_Å3_per_atom": 11.47, "density_g_per_cm3": 5.5, "formation_energy_eV_per_atom": -0.372, "band_gap_eV": 0.0, "magnetic_order": "none"}, "measured": ["Measured at an unlisted temperature: a = 4.567 Å, b = 5.744 Å and c = 5.026 Å (Dopovidi Akademii Nauk Ukrains'koi RSR, Seriya A: Fiziko-Matematichni Ta Tekhnichni Nauki 41, 387, 1979; COD 1533881). The relaxed volume is 4.4% larger. In the measured cell, the relaxed fractional coordinates put every atom within 0.10 Å of its measured place."], "notes_on_the_results": {"notes": ["Relaxed V₂C: space group Pbcn, 12 atoms in the primitive cell, 11.47 Å³ per atom, 5.50 g/cm³", "Neighbours: V has 3 C (2 at 2.05 and 1 at 2.08 Å) and 12 V at 2.72 to 3.00 Å. C has 6 V (4 at 2.05 and 2 at 2.08 Å) [CV₆ octahedron, angles 87 to 93°].", "Formation energy: −0.372 eV per atom, from bcc V (space group Im-3m) and graphite (space group P6_3/mmc).", "Magnetism: no moments. No lower state came from starting with parallel or opposed spins.", "Band gap (vdW-DF2): none, so it is a metal. The density of states at the Fermi level, averaged over about 0.1 eV, is 0.58 per eV per atom."]}, "run_times": {"this_calculation": ["VASP, vdW-DF2 single point, 11 runs (12 atoms): from 67 s (36 k-points, spin-polarised, light settings) to 3.0 min (336 k-points) on 16 vCPUs, summing to 23 min.", "The learned potential PET-OMat, finite-difference Hessian to precondition DFT's relaxation (12 atoms): 8 s on 4 vCPUs (AMD EPYC).", "VASP, vdW-DF2 relaxation (12 atoms, 150 k-points, 4 steps): 5.9 min on 16 vCPUs (AMD EPYC).", "VASP, vdW-DF2 single point with band energies (12 atoms, 336 k-points, bands at 170 k-points): 7.5 min on 16 vCPUs (AMD EPYC).", "Together these used 9.6 vCPU-hours."]}}